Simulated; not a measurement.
{"formula": "Cr2IrB2", "space_group": "Cmcm", "property": "electric field gradients and quadrupole couplings", "method": {"name": "r²SCAN", "program": "dft", "known_error": "These runs use the DFT code's usual PAW data, as the ground state did."}, "notes": ["The gradients are for atoms at rest. Vzz is the tensor's principal value of largest size. A coupling is the size of eQVzz/h, for the isotope's tabulated quadrupole moment Q (Stone, IAEA, INDC(NDS)-0833, 2021). A site's number counts its element's sites in the structure's order.", "Spin–orbit coupling is left out, which can move the gradients at and beside Ir. In our tests it moved some heavy elements' by next to nothing, and Bi's in Bi₂Se₃ by over half.", "The gradients are those of the magnetic state, whose order, uneven filling of the orbitals or slight distortion can give a site a gradient or an asymmetry that the structure's symmetry forbids. Where it makes a site's atoms differ, the largest is given. An NQR line leaves out the hyperfine field of that order, which would split it.", "The remaining notes are on the crystal's structure and ground state.", "r²SCAN puts the magnetic metals Cr, Fe and Co too low in energy beside many of their compounds, so one that has been made can seem unstable, most of all where that element is among its competing phases.", "A non-collinear magnetic order, of which none was calculated, may be lower.", "r²SCAN can give a metal moments that are too large, or that the real one lacks, and can choose the wrong order."], "structure": {"cell": {"a": 2.948, "b": 10.011, "c": 13.476}, "sites": [["Cr", "4c", 0, 0.0072, 0.25], ["Cr", "4c", 0, 0.7376, 0.25], ["Cr", "8f", 0, 0.17, 0.5578], ["Ir", "8f", 0, 0.4406, 0.5922], ["B", "8f", 0, 0.2023, 0.1326], ["B", "8f", 0, 0.367, 0.1804]], "relaxed_in": "r²SCAN", "starting_structure": "a calculated one from the Materials Project"}, "values": {"sites": {"Cr1": {"Vzz_1e21_V_per_m2": -1.4, "asymmetry": 0.41, "isotope": "53Cr", "quadrupole_coupling_size_MHz": 5.08, "highest_NQR_line_MHz": 2.61}, "Cr2": {"Vzz_1e21_V_per_m2": 1.21, "asymmetry": 0.74, "isotope": "53Cr", "quadrupole_coupling_size_MHz": 4.4, "highest_NQR_line_MHz": 2.39}, "Cr3": {"Vzz_1e21_V_per_m2": 1.55, "asymmetry": 0.07, "isotope": "53Cr", "quadrupole_coupling_size_MHz": 5.62, "highest_NQR_line_MHz": 2.81}, "Ir": {"Vzz_1e21_V_per_m2": 17.4, "asymmetry": 0.12, "Vzz_axis": "along a", "isotope": "191Ir", "quadrupole_coupling_size_MHz": 343, "highest_NQR_line_MHz": 172}, "B1": {"Vzz_1e21_V_per_m2": 0.28, "asymmetry": 0.1, "isotope": "11B", "quadrupole_coupling_size_MHz": 0.275, "highest_NQR_line_MHz": 0.138}, "B2": {"Vzz_1e21_V_per_m2": 0.21, "asymmetry": 0.02, "isotope": "11B", "quadrupole_coupling_size_MHz": 0.206, "highest_NQR_line_MHz": 0.103}}}, "ground_state": {"method": "r²SCAN", "program": "dft", "energy_above_hull_meV_per_atom": 2, "magnetic_order": "antiferromagnetic"}, "notes_on_the_results": {"notes": ["By Löwdin's projections in the DFT code, Ir's d orbitals hold 7.82 electrons, and dxy + dx²−y² − (dxz + dyz)/2 − dz² is +0.01, with z along the axis of Vzz. These counts move charge from anions to cations, so they compare only between sites with like neighbours, and to about 0.03 electron. A positive imbalance makes Vzz more positive, but uneven p orbitals, which aren't counted, often outweigh it.", "The gradient at Ir is less sure than the known error says.", "At Cr1, Cr2, Cr3, B1 and B2, a coarser mesh of k-points may change the gradient by up to a quarter, or by 0.04 × 10²¹ V/m² where it is small."]}, "run_times": {"this_property": ["r²SCAN single point with electric field gradients (40 atoms, 252 k-points, spin-polarised): 2.4 min on 16 vCPUs (Intel Xeon).", "r²SCAN single point with electric field gradients on a coarser k-mesh as a check (40 atoms, 132 k-points, spin-polarised): 56 s on 16 vCPUs (Intel Xeon).", "r²SCAN single point (40 atoms, 216 k-points, spin-polarised): 3.2 min on 16 vCPUs (AMD EPYC).", "Together these used 1.7 vCPU-hours."]}}